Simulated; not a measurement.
{"formula": "NaNiF3", "space_group": "Cmcm", "property": "altermagnetism and spin splitting", "method": {"name": "r²SCAN+U (U = 2.4 eV on Ni)", "program": "dft", "known_error": "Its classing of a given order agreed with a second analysis for all 137 antiferromagnets in our tests, and r²SCAN overstated the largest splitting by 40% in the one metal that we set against photoemission (Yang et al., arXiv:2405.12575)."}, "notes": ["These values belong to the calculated collinear order, which may well not be the real one, and another order would have others.", "The remaining notes are on the crystal's structure and ground state.", "The measured crystal that matches it was made under high pressure, and may be only metastable at normal pressure.", "A real form can lie above another if it is made at high pressure or temperature. DFT can also misrank two forms, as r²SCAN puts rutile above anatase, and hcp Co above bcc.", "In our tests on five chlorides and bromides, the gap in r²SCAN with a U was up to 1.5 eV too narrow. We have tested no fluoride, whose gap may be several eV too narrow.", "r²SCAN+U can choose the wrong magnetic order, or give one to a crystal that really has none."], "caution": "Some of these results are doubtful; see the notes after them.", "values": {"is_altermagnet": true, "largest_spin_moment_within_a_sphere_μB": 1.74, "wave_type": "d", "mean_splitting_in_the_top_1_eV_of_filled_states_eV": 0.007, "mean_splitting_in_the_bottom_1_eV_of_empty_states_eV": 0.004, "largest_splitting_in_those_filled_states_eV": 0.06, "is_clearly_below_other_sorts_of_order": false, "best_other_order_less_best_altermagnet_meV_per_magnetic_atom": 0.0}, "measured": ["Measured on NaNiF3 (perovskite, Pnma): ordered moment 2.2 μB (for Ni, neutron diffraction).", "Measured on NaNiF3 (orthorhombic, Pnma): ordered moment 2 μB (for Ni, 4.2 K)."], "structure": {"cell": {"a": 3.007, "b": 9.968, "c": 7.353}, "sites": [["Na", "4c", 0, 0.2534, 0.25], ["Ni", "4a", 0, 0, 0], ["F", "4c", 0, 0.9233, 0.25], ["F", "8f", 0, 0.3707, 0.5586]], "relaxed_in": "r²SCAN+U (U = 2.4 eV on Ni)", "starting_structure": "a measured one from the Crystallography Open Database"}, "ground_state": {"method": "r²SCAN+U", "program": "dft", "energy_above_hull_meV_per_atom": 14, "magnetic_order": "antiferromagnetic"}, "notes_on_the_results": {"notes": ["In the calculated order, spins are parallel out to 3.01 Å, and opposed in all of the Ni–Ni pairs at 3.68 Å and in all at 4.75 Å. The real crystal's pattern can be another.", "It is an altermagnet, of d-wave type. No translation or inversion takes one spin's atoms to the other's, but a twofold rotation does. So the two spins' bands are split, with a sign that changes across two surfaces through Γ. Of the orders that were searched, the best that isn't an altermagnet lies within 0.5 meV per Ni of it, which is too close to rank. That compares the best order of each sort on the structure and k-points of the search's rougher runs, and so leaves out what each gains by relaxing. An order that alternates from cell to cell is no altermagnet. For each of the 5 distinct ways to double the cell, the one that is most like this order was also run, with no atom moved from this order's own relaxed structure. The lowest of those, which alternates across the (010) planes, lies within 0.5 meV per Ni of it, which is too close to rank. The energy that is given for the best other order counts the lowest of the doubled cells too.", "The splittings leave out spin–orbit coupling, and are between each band and the same band of the other spin at its k-point. A mean splitting is over a mesh of 1,009 k-points that is skewed to keep off the planes where symmetry allows no splitting. The largest splitting found in the top 1 eV of the filled states is 0.060 eV, between −1.05 and −0.99 eV from the valence top, at a point near k = (0.21, 0.73, 0.14). Bands are paired in order of energy, which understates a splitting where they cross. Here k is in the reciprocal axes of the conventional cell.", "The remaining notes are on the crystal's structure and ground state.", "The crystal lies 14 meV per atom above another structure of this formula, a measured one (COD 1546377) in space group Pnma."]}, "run_times": {"this_property": ["r²SCAN+U single point with band energies (10 atoms, 400 k-points, bands at 504 k-points, spin-polarised): 17 s on 16 vCPUs (AMD EPYC).", "r²SCAN+U single point, 4 runs (spin-polarised): from 16 s (10 atoms, 192 k-points) to 34 s (20 atoms, 96 k-points) on 4 vCPUs (AMD EPYC), summing to 98 s.", "r²SCAN+U single point, 2 runs (20 atoms, 96 k-points, spin-polarised): 10 to 15 s each on 16 vCPUs (AMD EPYC).", "Together these used 18 vCPU-minutes."]}}